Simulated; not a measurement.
{"formula": "Mg2In", "space_group": "Pnma", "property": "relaxed structure and formation energy", "method": {"name": "r²SCAN", "program": "dft", "known_error": "On alloys and other crystals with few anions or none in our tests, it missed measured formation enthalpies by 0.05 eV per atom and volumes by 1.5% on average. Its competing phases and elements may have used any of our builds. Put on one zero, their energies agreed within 0.13 meV per atom in nine of ten, but about one magnetic run in fifty ended in another state."}, "notes": ["A learned potential took the relaxation's first steps, and DFT finished it. No distortion of lower symmetry was looked for, except any that an order of spins or orbitals brings, so the crystal may be unstable against one.", "The hull is built from a list of measured and predicted phases of these elements, in the same method. Most of those were relaxed by a learned potential and then loosely by DFT, which in a few left the potential's cell as it was.", "The states at the Fermi level are averaged over about 0.1 eV.", "A label such as Mg1 counts that element's sites, in the structure's order.", "The formation energy is relative to hcp Mg and tetragonal In."], "values": {"formation_energy_eV_per_atom": -0.119, "energy_above_hull_meV_per_atom": 11, "cohesive_energy_eV_per_atom": 2.06, "band_gap_eV": 0.0, "states_at_fermi_level_per_eV_per_atom": 0.36, "unenhanced_sommerfeld_coefficient_mJ_per_K2_per_mol_of_atoms": 0.86, "density_g_per_cm3": 4.02, "volume_Å3_per_atom": 22.49, "magnetic_order": "none", "dimensions_of_bonding": 3, "is_polar": false, "nearest_neighbours_Å": {"Mg–In": 3.05}, "neighbours": {"Mg1": "5 In (2 at 3.06, 1 at 3.13 and 2 at 3.19 Å) and 7 Mg at 3.18 to 3.26 Å [cuboctahedron]", "Mg2": "5 In at 3.05 to 3.25 Å and 7 Mg at 3.19 to 3.26 Å [cuboctahedron]", "In": "10 Mg at 3.05 to 3.25 Å and 2 In at 3.53 Å [cuboctahedron]"}, "lowest_mixture_of_other_formulas": [{"formula": "Mg5In2", "space_group": "Ibam", "share_of_atoms": 0.778, "formation_energy_eV_per_atom": -0.119, "structure_is_from": "the Materials Project"}, {"formula": "MgIn", "space_group": "P4/mmm", "share_of_atoms": 0.222, "formation_energy_eV_per_atom": -0.136, "structure_is_from": "the Materials Project"}], "energy_above_that_mixture_meV_per_atom": 4}, "measured": ["Measured on Mg2In (P-62m): band gap 0 eV (a metal, no gap)."], "structure": {"cell": {"a": 6.333, "b": 4.557, "c": 9.349}, "sites": [["Mg", "4c", 0.0918, 0.25, 0.2353], ["Mg", "4c", 0.1454, 0.25, 0.5742], ["In", "4c", 0.1578, 0.25, 0.9036]], "relaxed_in": "r²SCAN", "before_relaxation": {"source": "a calculated one from the Alexandria database", "space_group": "Pnma", "cell": {"a": 6.343, "b": 4.646, "c": 9.399}, "sites": [["Mg", "4c", 0.0933, 0.25, 0.2371], ["Mg", "4c", 0.1444, 0.25, 0.5741], ["In", "4c", 0.1556, 0.25, 0.903]]}}, "notes_on_the_results": {"notes": ["The crystal lies 11 meV per atom above another structure of this formula, one from the Materials Project in space group P-62m. That structure has a formation energy of −0.130 eV per atom and 22.6 Å³ per atom, and is listed with 9 atoms in its primitive cell. On its own mesh of k-points, that structure's gap is zero in r²SCAN.", "The relaxed crystal is itself among the listed phases, one built by analogy with a form of Ca₂In.", "No moments survive from a start with parallel spins."]}, "run_times": {"relaxation_and_ground_state": ["The learned potential PET-MAD, first guess at the structure, which DFT may not use (12 atoms): 15 s on 4 vCPUs (Intel Xeon).", "r²SCAN single point, 4 runs (12 atoms): from 11 s (120 k-points, light settings) to 26 s (320 k-points) on 4 vCPUs (Intel Xeon), summing to 76 s.", "r²SCAN relaxation, 2 runs (12 atoms): 17 s (320 k-points, 6 steps) and 19 s (140 k-points, 5 steps) on 16 vCPUs (Intel Xeon).", "r²SCAN single point with band energies (12 atoms, 180 k-points, bands at 174 k-points): 14 s on 16 vCPUs (Intel Xeon).", "Together these used 19 vCPU-minutes."]}}